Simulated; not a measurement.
{"series": "Ions by the loss of OH from Hf(NMe2)ₙ(OH)2, in the gas", "what_changes": "the number of NMe2 ligands, n", "about": "These values are gathered from the members' own records, and the series may have further members that aren't given here. A pair of members is compared in the methods that have both. The methods disagree on it if two put it in opposite orders, each by more than any stated margin, and it's otherwise too close to tell if one is within that margin. Signs are counted likewise. A percentage is null where the mean size is within the margin. Agreement between methods doesn't show that they're right.", "quantities": [{"quantity": "the threshold at 0 K of dissociative attachment, with the electron on what is lost, in eV", "methods_and_checks": ["A threshold is the least energy that an electron has to bring for the parts at rest, with no barrier or resonance calculated, and a negative one means that the step gives out energy. Single points in PySCF, in a triple-zeta basis with diffuse functions (quadruple zeta for CCSD(T)), on ωB97X-D3(BJ) structures, with a shared spin–orbit shift and, unless the value is vertical, zero-point energy. A member may never have been made. Each ion has the lowest form that any start reached. Other isomers weren't searched for, and may lie lower. Thresholds of attachment aren't checked against measurements."], "members": [{"member": "e⁻ + Hf(OH)2 → Hf(OH) + OH⁻", "ωB97M-V": 3.9, "PBE0-D3(BJ)": 3.88, "r²SCAN-D4": 3.75, "B2GP-PLYP-D3(BJ)": 3.94, "CCSD(T)": 3.89}, {"member": "e⁻ + Hf(NMe2)(OH)2 → Hf(NMe2)(OH) + OH⁻", "ωB97M-V": 3.7, "PBE0-D3(BJ)": 3.92, "r²SCAN-D4": 4.24, "B2GP-PLYP-D3(BJ)": 3.74, "CCSD(T)": 3.61}, {"member": "e⁻ + Hf(NMe2)2(OH)2 → Hf(NMe2)2(OH) + OH⁻", "ωB97M-V": 4.06, "PBE0-D3(BJ)": 3.95, "r²SCAN-D4": 3.93, "B2GP-PLYP-D3(BJ)": 4.0}], "agreement": {"margin": 0.05, "all methods": {"on_each_member's_sign": {"agree": 3, "disagree": 0}, "on_each_pair's_order": {"agree": 1, "disagree": 2}}, "PBE0-D3(BJ) against ωB97M-V": {"on_each_member's_sign": {"agree": 3, "disagree": 0}, "on_each_pair's_order": {"agree": 1, "disagree": 0, "too_close_to_tell": 2}, "mean_difference": 0.03, "mean_absolute_difference_as_percent_of_the_mean_size": 3.0, "mean_absolute_difference_in_changes_between_members_as_percent_of_their_mean_size": 91.7}, "r²SCAN-D4 against ωB97M-V": {"on_each_member's_sign": {"agree": 3, "disagree": 0}, "on_each_pair's_order": {"agree": 1, "disagree": 2}, "mean_difference": 0.0867, "mean_absolute_difference_as_percent_of_the_mean_size": 7.0, "mean_absolute_difference_in_changes_between_members_as_percent_of_their_mean_size": 191.7}, "B2GP-PLYP-D3(BJ) against ωB97M-V": {"on_each_member's_sign": {"agree": 3, "disagree": 0}, "on_each_pair's_order": {"agree": 3, "disagree": 0}, "mean_difference": 0.00667, "mean_absolute_difference_as_percent_of_the_mean_size": 1.2, "mean_absolute_difference_in_changes_between_members_as_percent_of_their_mean_size": 27.8}, "CCSD(T) against ωB97M-V": {"on_each_member's_sign": {"agree": 2, "disagree": 0}, "on_each_pair's_order": {"agree": 1, "disagree": 0}, "mean_difference": -0.05, "mean_absolute_difference_as_percent_of_the_mean_size": 1.3, "mean_absolute_difference_in_changes_between_members_as_percent_of_their_mean_size": 40.0}}}, {"quantity": "the threshold at 0 K of dissociative ionisation, in eV", "methods_and_checks": ["A threshold is the least energy that an electron has to bring for the parts at rest, with no barrier or resonance calculated, and a negative one means that the step gives out energy. Single points in PySCF, in a triple-zeta basis with diffuse functions (quadruple zeta for CCSD(T)), on ωB97X-D3(BJ) structures, with a shared spin–orbit shift and, unless the value is vertical, zero-point energy. A member may never have been made. Each ion has the lowest form that any start reached. Other isomers weren't searched for, and may lie lower. The check that follows covers only the members that are marked as within it. On 16 measured thresholds of dissociative ionisation (of halomethanes, three hydrides and three carbonyls), ωB97M-V is off by a mean of 0.25 eV (2.1%), which passes the limit of 3% that was set beforehand, as do its trends."], "members": [{"member": "e⁻ + Hf(OH)2 → Hf(OH)⁺ + OH + 2 e⁻", "note": "In ωB97M-V, Hf(OH)⁺ is a mixture of spins (⟨S²⟩ is 0.22, against 0.00 for a pure singlet), and no energy is corrected for that.", "ωB97M-V": 12.03, "PBE0-D3(BJ)": 11.88, "r²SCAN-D4": 11.74, "B2GP-PLYP-D3(BJ)": 12.12, "CCSD(T)": 12.17}, {"member": "e⁻ + Hf(NMe2)(OH)2 → Hf(NMe2)(OH)⁺ + OH + 2 e⁻", "ωB97M-V": 11.58, "PBE0-D3(BJ)": 11.39, "r²SCAN-D4": 11.51, "B2GP-PLYP-D3(BJ)": 11.51, "CCSD(T)": 11.62}, {"member": "e⁻ + Hf(NMe2)2(OH)2 → Hf(NMe2)2(OH)⁺ + OH + 2 e⁻", "ωB97M-V": 11.31, "PBE0-D3(BJ)": 11.1, "r²SCAN-D4": 11.14, "B2GP-PLYP-D3(BJ)": 11.26}], "agreement": {"margin": 0.05, "all methods": {"on_each_member's_sign": {"agree": 3, "disagree": 0}, "on_each_pair's_order": {"agree": 3, "disagree": 0}}, "PBE0-D3(BJ) against ωB97M-V": {"on_each_member's_sign": {"agree": 3, "disagree": 0}, "on_each_pair's_order": {"agree": 3, "disagree": 0}, "mean_difference": -0.183, "mean_absolute_difference_as_percent_of_the_mean_size": 1.6, "mean_absolute_difference_in_changes_between_members_as_percent_of_their_mean_size": 8.3}, "r²SCAN-D4 against ωB97M-V": {"on_each_member's_sign": {"agree": 3, "disagree": 0}, "on_each_pair's_order": {"agree": 3, "disagree": 0}, "mean_difference": -0.177, "mean_absolute_difference_as_percent_of_the_mean_size": 1.5, "mean_absolute_difference_in_changes_between_members_as_percent_of_their_mean_size": 30.6}, "B2GP-PLYP-D3(BJ) against ωB97M-V": {"on_each_member's_sign": {"agree": 3, "disagree": 0}, "on_each_pair's_order": {"agree": 3, "disagree": 0}, "mean_difference": -0.01, "mean_absolute_difference_as_percent_of_the_mean_size": 0.6, "mean_absolute_difference_in_changes_between_members_as_percent_of_their_mean_size": 22.2}, "CCSD(T) against ωB97M-V": {"on_each_member's_sign": {"agree": 2, "disagree": 0}, "on_each_pair's_order": {"agree": 1, "disagree": 0}, "mean_difference": 0.09, "mean_absolute_difference_as_percent_of_the_mean_size": 0.8, "mean_absolute_difference_in_changes_between_members_as_percent_of_their_mean_size": 22.2}}}, {"quantity": "the threshold at 0 K of dissociative attachment, with the electron on what remains, in eV", "methods_and_checks": ["A threshold is the least energy that an electron has to bring for the parts at rest, with no barrier or resonance calculated, and a negative one means that the step gives out energy. Single points in PySCF, in a triple-zeta basis with diffuse functions (quadruple zeta for CCSD(T)), on ωB97X-D3(BJ) structures, with a shared spin–orbit shift and, unless the value is vertical, zero-point energy. A member may never have been made. Each ion has the lowest form that any start reached. Other isomers weren't searched for, and may lie lower. Thresholds of attachment aren't checked against measurements."], "members": [{"member": "e⁻ + Hf(OH)2 → Hf(OH)⁻ + OH", "note": "In ωB97M-V, Hf(OH)⁻ slid away from the electronic state that it started in.", "ωB97M-V": 5.77, "PBE0-D3(BJ)": 5.37, "r²SCAN-D4": 5.17, "B2GP-PLYP-D3(BJ)": 5.8, "CCSD(T)": 5.72}, {"member": "e⁻ + Hf(NMe2)(OH)2 → Hf(NMe2)(OH)⁻ + OH", "ωB97M-V": 5.36, "PBE0-D3(BJ)": 5.26, "r²SCAN-D4": 5.41, "B2GP-PLYP-D3(BJ)": 5.42, "CCSD(T)": 5.3}, {"member": "e⁻ + Hf(NMe2)2(OH)2 → Hf(NMe2)2(OH)⁻ + OH", "ωB97M-V": 5.5, "PBE0-D3(BJ)": 5.3, "r²SCAN-D4": 5.36, "B2GP-PLYP-D3(BJ)": 5.45}], "agreement": {"margin": 0.05, "all methods": {"on_each_member's_sign": {"agree": 3, "disagree": 0}, "on_each_pair's_order": {"agree": 0, "disagree": 2, "too_close_to_tell": 1}}, "PBE0-D3(BJ) against ωB97M-V": {"on_each_member's_sign": {"agree": 3, "disagree": 0}, "on_each_pair's_order": {"agree": 2, "disagree": 0, "too_close_to_tell": 1}, "mean_difference": -0.233, "mean_absolute_difference_as_percent_of_the_mean_size": 4.2, "mean_absolute_difference_in_changes_between_members_as_percent_of_their_mean_size": 73.2}, "r²SCAN-D4 against ωB97M-V": {"on_each_member's_sign": {"agree": 3, "disagree": 0}, "on_each_pair's_order": {"agree": 0, "disagree": 2, "too_close_to_tell": 1}, "mean_difference": -0.23, "mean_absolute_difference_as_percent_of_the_mean_size": 4.8, "mean_absolute_difference_in_changes_between_members_as_percent_of_their_mean_size": 158.5}, "B2GP-PLYP-D3(BJ) against ωB97M-V": {"on_each_member's_sign": {"agree": 3, "disagree": 0}, "on_each_pair's_order": {"agree": 2, "disagree": 0, "too_close_to_tell": 1}, "mean_difference": 0.0133, "mean_absolute_difference_as_percent_of_the_mean_size": 0.8, "mean_absolute_difference_in_changes_between_members_as_percent_of_their_mean_size": 26.8}, "CCSD(T) against ωB97M-V": {"on_each_member's_sign": {"agree": 2, "disagree": 0}, "on_each_pair's_order": {"agree": 1, "disagree": 0}, "mean_difference": -0.055, "mean_absolute_difference_as_percent_of_the_mean_size": 1.0, "mean_absolute_difference_in_changes_between_members_as_percent_of_their_mean_size": 2.4}}}]}